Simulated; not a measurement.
{"formula": "Sc5Ni2Bi", "space_group": "I4/mcm", "property": "relaxed structure and formation energy", "method": {"name": "r²SCAN", "program": "our DFT code", "known_error": "On alloys and other crystals with few anions or none in our tests, it missed measured formation enthalpies by 0.05 eV per atom and volumes by 1.5% on average. Its competing phases and elements may have used any of our builds. Put on one zero, their energies agreed within 0.13 meV per atom in nine of ten, but about one magnetic run in fifty ended in another state."}, "notes": ["A learned potential took the relaxation's first steps, and DFT finished it. No distortion of lower symmetry was looked for, except any that an order of spins or orbitals brings, so the crystal may be unstable against one.", "The values with spin–orbit coupling rest on a further run, with no atom moved and the spins started along c. All the others leave it out. In our tests on six compounds, our DFT code and VASP differed by 0.01 eV per atom on average in the coupling's effect on the formation energy.", "The hull is built from a list of measured and predicted phases of these elements, in the same method. Most of those were relaxed by a learned potential and then loosely by DFT, which in a few left the potential's cell as it was.", "In our tests the cohesive energies of 22 transition metals missed by 0.4 eV per atom on average, and a compound carries its elements' errors in proportion.", "Without spin–orbit coupling, which lowers free atoms of Tl, Pb, Bi and Po, the cohesive energy is too high.", "The states at the Fermi level are averaged over about 0.1 eV.", "A label such as Sc1 counts that element's sites, in the structure's order.", "The formation energy is relative to hcp Sc (ferromagnetic in r²SCAN, unlike the real metal; the moments lower that metal by about 40 meV per Sc atom), ferromagnetic fcc Ni and rhombohedral Bi.", "Our list of phases has no other structure of this formula, so none was compared."], "caution": "Some of these results are doubtful; see the notes after them.", "structure": {"cell": {"a": 7.211, "c": 12.736}, "sites": [["Sc", "4c", 0, 0, 0], ["Sc", "16l", 0.1583, 0.6583, 0.1285], ["Ni", "8h", 0.3697, 0.8697, 0], ["Bi", "4a", 0, 0, 0.25]], "relaxed_in": "r²SCAN", "before_relaxation": {"source": "a calculated one, made by putting other elements into a structure from the Materials Project or the Crystallography Open Database and relaxing it with the learned potential PET-OMat", "space_group": "I4/mcm", "cell": {"a": 7.27, "c": 12.549}, "sites": [["Sc", "4c", 0, 0, 0], ["Sc", "16l", 0.1554, 0.6554, 0.1317], ["Ni", "8h", 0.3688, 0.8688, 0], ["Bi", "4a", 0, 0, 0.25]]}}, "values": {"formation_energy_eV_per_atom": -0.477, "energy_above_hull_meV_per_atom": 18, "cohesive_energy_eV_per_atom": 4.44, "band_gap_eV": 0.0, "states_at_fermi_level_per_eV_per_atom": 0.88, "unenhanced_sommerfeld_coefficient_mJ_per_K2_per_mol_of_atoms": 2.07, "density_g_per_cm3": 5.53, "volume_Å3_per_atom": 20.7, "magnetic_order": "ferromagnetic", "kind_of_order_is_decided_in_this_method": false, "net_moment_μB_per_formula_unit": 1.12, "formation_energy_with_spin_orbit_eV_per_atom": -0.463, "band_gap_with_spin_orbit_eV": 0.0, "states_at_fermi_level_with_spin_orbit_per_eV_per_atom": 1.04, "dimensions_of_bonding": 3, "is_polar": false, "nearest_neighbours_Å": {"Sc–Ni": 2.66, "Sc–Bi": 3.13}, "neighbours": {"Sc1": "4 Ni at 2.83 Å, 8 Sc at 3.17 Å and 2 Bi at 3.18 Å", "Sc2": "3 Ni (2 at 2.66 and 1 at 2.71 Å), 2 Bi at 3.13 Å and 5 Sc at 3.17 to 3.62 Å", "Ni": "8 Sc (4 at 2.66, 2 at 2.71 and 2 at 2.83 Å) and 1 Ni at 2.66 Å", "Bi": "10 Sc (8 at 3.13 and 2 at 3.18 Å)"}, "lowest_mixture_of_other_formulas": [{"formula": "Sc12Ni5Bi", "space_group": "Immm", "share_of_atoms": 0.45, "formation_energy_eV_per_atom": -0.401, "structure_is_from": "Alexandria"}, {"formula": "Sc2Bi", "space_group": "P4/nmm", "share_of_atoms": 0.3, "formation_energy_eV_per_atom": -0.66, "structure_is_by_analogy": true}, {"formula": "ScNi", "space_group": "Pm-3m", "share_of_atoms": 0.25, "formation_energy_eV_per_atom": -0.466, "structure_is_from": "the Materials Project"}], "energy_above_that_mixture_meV_per_atom": 18}, "notes_on_the_results": {"notes": ["The relaxed crystal is itself among the listed phases, one built by analogy with a form of Y₅Ni₂Bi.", "The magnetic order is undecided, since the lowest states are too close to rank with confidence. DFT often gives a metal weak moments that the real one lacks, so this one's may not be real.", "Spin–orbit coupling's change in the states at the Fermi level is so large that it may come from a sharp peak in the density of states, and is then unreliable."]}, "run_times": {"relaxation_and_ground_state": ["The learned potential PET-OMat, first guess at the structure, which DFT may not use (16 atoms): 8 s on 4 vCPUs (AMD EPYC).", "Our DFT code, r²SCAN single point, 8 runs: from 8 s (16 atoms, 5×5×5 k-mesh, light settings) to 8.2 min (32 atoms, 64 k-points, spin-polarised, light settings) on 4 vCPUs, summing to 16 min.", "Our DFT code, r²SCAN single point (32 atoms, 64 k-points, spin-polarised, light settings): 7 s on one H100 GPU.", "Our DFT code, r²SCAN single point (32 atoms, 128 k-points, spin-polarised): 53 s on 16 vCPUs (AMD EPYC).", "Our DFT code, r²SCAN relaxation (16 atoms, 5×5×5 k-mesh, spin-polarised, 11 steps): 4.1 min on 4 vCPUs (Intel Xeon 6975P-C).", "Our DFT code, r²SCAN relaxation (32 atoms, 75 k-points, spin-polarised, 5 steps): 55 s on 16 vCPUs (AMD EPYC).", "Our DFT code, r²SCAN single point, 2 runs (32 atoms, 64 k-points, spin-polarised, light settings): 4.3 to 10 min each on 4 vCPUs.", "Our DFT code, r²SCAN single point with band energies (16 atoms, 256 k-points, bands at 94 k-points, spin-polarised): 47 s on 16 vCPUs (AMD EPYC).", "Our DFT code, r²SCAN single point with density of states (16 atoms, 75 k-points, 600-point k-mesh for the density of states, spin-polarised): 57 s on 4 vCPUs (Intel Xeon 6975P-C).", "Our DFT code, r²SCAN+SOC single point with density of states (16 atoms, 75 k-points, 600-point k-mesh for the density of states): 6.5 min on 16 vCPUs (AMD EPYC).", "Together these used 4.8 vCPU-hours and 7 s of an H100."]}}